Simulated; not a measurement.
{"formula": "YCuAl", "space_group": "P-62m", "property": "Bader charges", "method": {"name": "r²SCAN, with Bader's analysis of the density", "program": "our DFT code", "known_error": "In our tests on over 100 crystals, our DFT code's and VASP's mean charges of an element differed by 0.01 e in the median, and by about 0.3 e at most, in perchlorates, where our DFT code's match a calculation with all the electrons."}, "notes": ["Sites are numbered by element in the order of the structure's list, and are given only where an element's atoms differ by 0.05 e or more.", "A Bader charge is not an oxidation state: in a salt it's usually smaller, and in an alloy it also counts how the atoms share the space.", "Our own script averages the atoms' charges, and gives any maximum of the density on a bond between two like atoms of a non-metal or metalloid to those atoms.", "Electrons between the atoms, as in an electride, count as an atom's unless the density has a maximum there."], "caution": "The crystal's structure or ground state is in some doubt; see the notes after the results.", "structure": {"cell": {"a": 7.013, "c": 4.019}, "sites": [["Y", "3f", 0.4142, 0, 0], ["Cu", "1a", 0, 0, 0], ["Cu", "2d", "1/3", "2/3", 0.5], ["Al", "3g", 0.7668, 0, 0.5]], "relaxed_in": "r²SCAN", "starting_structure": "a calculated one from the Materials Project"}, "values": {"mean_charges_e": {"Y": 1.58, "Cu": -1.82, "Al": 0.24}, "charges_of_unlike_sites_e": {"Cu1": -2.27, "Cu2": -1.59}, "mean_basin_volumes_Å3": {"Y": 16.0, "Cu": 23.9, "Al": 17.2}}, "ground_state": {"method": "r²SCAN", "program": "our DFT code", "energy_above_hull_meV_per_atom": 0, "magnetic_order": "none"}, "notes_on_the_results": {"notes": ["The remaining notes are on the crystal's structure and ground state.", "Learned potentials relaxed some other structures of this formula and put them higher, and DFT didn't calculate them, so one may still be lower."]}, "run_times": {"this_property": ["Our DFT code, r²SCAN single point with Bader charges (9 atoms, 588 k-points): 39 s on 4 vCPUs (AMD EPYC)."]}}